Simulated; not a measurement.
{"formula": "Mg6FeVO8", "space_group": "Cmmm", "property": "lattice thermal conductivity", "of": {"temperature_K": 300}, "method": {"name": "harmonic phonons by finite displacements in r²SCAN+U", "program": "Our DFT code for the forces and phonopy 4.13 for the interpolation, with our own scripts for the force constants and sums", "known_error": "In our tests of r²SCAN, 11 of 136 crystals with a measured structure had an imaginary mode, and in 7 crystals whose lowest mode was at 20i to 73i cm⁻¹, VASP's lay within 9 cm⁻¹ of it."}, "notes": ["Wavevectors q are in the reciprocal axes of the conventional cell.", "The remaining notes are on the crystal's structure and ground state.", "In our tests on oxides, the gap in r²SCAN with a U missed measured ones by 0.5 eV on average, and was about as often too wide as too narrow.", "r²SCAN+U can choose the wrong magnetic order, or give one to a crystal that really has none.", "With a U, an order of the d orbitals can distort a crystal far more than it really does."], "caution": "Some of these results are doubtful; see the notes after them.", "structure": {"cell": {"a": 5.977, "b": 6.002, "c": 8.529}, "sites": [["Mg", "2a", 0, 0, 0], ["Mg", "2d", 0, 0, 0.5], ["Mg", "8m", 0.25, 0.25, 0.2504], ["Fe", "2b", 0.5, 0, 0], ["V", "2c", 0.5, 0, 0.5], ["O", "4e", 0.25, 0.25, 0], ["O", "4f", 0.25, 0.25, 0.5], ["O", "4k", 0, 0, 0.2495], ["O", "4l", 0, 0.5, 0.2507]], "relaxed_in": "r²SCAN+U (U = 2.5 eV on Fe and 1 eV on V)", "starting_structure": "a calculated one from the Materials Project"}, "values": {"conductivity_W_per_m_K": null}, "ground_state": {"method": "r²SCAN+U", "program": "our DFT code", "energy_above_hull_meV_per_atom": 64, "magnetic_order": "antiferromagnetic"}, "notes_on_the_results": {"notes": ["No conductivity was calculated, since the Boltzmann equation needs every phonon to be real.", "There are imaginary modes at 4 of the 6 wavevectors that were calculated. The lowest calculated mode is 1501i cm⁻¹ at the zone-boundary point q = (1, 0, 0). It has 95% of its kinetic energy on O. O moves furthest. So the crystal, as calculated, would distort at 0 K. But the noise in the force constants is put at 21.68 eV/Å², far above the usual. With a Hubbard U that can mean that the slightest shifts rearrange the electrons, so that the forces aren't proportional to them. The size of that frequency then means little.", "With a Hubbard U, so large an imaginary mode, beside unusually noisy force constants, probably means that the electrons' calculated state is itself unstable, or nearly so, to an order of charges or orbitals that its cell or symmetry leaves out. It then doesn't show that the real crystal distorts. So none of its frequencies counts as a value.", "Its d or f orbitals are ordered, and how its modes split depends on which of their states the search found.", "The remaining notes are on the crystal's structure and ground state.", "The crystal's structure is within 0.1 Å of space group P4/mmm.", "The crystal's relaxation began in space group P4/mmm with 16 atoms in the primitive cell, and didn't keep that symmetry.", "Another structure of this formula, one from the Materials Project in space group P4/mmm too but with its atoms arranged differently, lies 6 meV per atom below the crystal.", "The lowest calculated mixture of competing phases rests on the fitted energy of Fe, with which that metal's compounds are usually off by 0.1 eV for each of its atoms, and seldom by over 0.3. Alloys and other metal-rich compounds of Fe are left out in r²SCAN+U, and one of them might lower the mixture."]}, "run_times": {"this_property": ["Our DFT code, r²SCAN+U single point, 75 runs (spin-polarised): from 19 s to 7.9 min (both of those: 32 atoms, 72 k-points) on 16 vCPUs, summing to 2.6 h.", "Our DFT code, PBEsol+U single point, 2 runs (32 atoms, 36 k-points, spin-polarised): 16 to 21 s each on 4 vCPUs (Intel Xeon).", "Our DFT code, PBEsol+U search for the lowest filling of the orbitals (32 atoms, 8 k-points, spin-polarised, light settings): 89 s on 4 vCPUs (Intel Xeon).", "Our DFT code, PBEsol+U relaxation, 2 runs (32 atoms, spin-polarised): 8 s (36 k-points, 5 steps) and 11 s (144 k-points, 2 steps) on 16 vCPUs (AMD EPYC).", "Our DFT code, PBEsol+U single point with band energies, 2 runs (32 atoms, 144 k-points, spin-polarised): 20 s (bands at 15 k-points) and 39 s (bands at 73 k-points) on 16 vCPUs (Intel Xeon).", "Our DFT code, PBEsol+U DFPT permittivity and Born charges with their ground state (32 atoms, 72 k-points, further k-points of its own for the field's response, spin-polarised): 2.8 min on 16 vCPUs (AMD EPYC).", "phonopy, phonon spectrum and thermal properties from given force constants (16 atoms): 3 s on 4 vCPUs (AMD EPYC).", "phonopy, phonon density of states from given force constants (16 atoms): 2 s on 4 vCPUs (AMD EPYC).", "Together these used 42 vCPU-hours."]}}